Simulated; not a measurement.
{"formula": "C10H16O4", "space_group": "P2_1", "property": "electric field gradients and quadrupole couplings", "method": {"name": "r²SCAN+rVV10", "program": "dft", "known_error": "In our tests on 74 crystals, 83 quadrupole couplings of various elements lay typically 10% from the measured ones, and within 25% four times in five, though small ones can be far off."}, "notes": ["The gradients are for atoms at rest. Vzz is the tensor's principal value of largest size. A coupling is the size of eQVzz/h, for the isotope's tabulated quadrupole moment Q (Stone, IAEA, INDC(NDS)-0833, 2021). A site's number counts its element's sites in the structure's order.", "Our tests had no ²H. Where water or a CH₃, NH₃ or NH₄ group turns, a measured coupling is an average, and can be far smaller.", "The remaining notes are on the crystal's structure and ground state.", "In a crystal of molecules, the gap in r²SCAN+rVV10 was typically 35 to 45% narrower than by G₀W₀ in our tests."], "caution": "Some of these results are doubtful; see the notes after them.", "values": {"sites": {"C1": {"Vzz_1e21_V_per_m2": 1.07, "asymmetry": 0.54}, "C2": {"Vzz_1e21_V_per_m2": 3.7, "asymmetry": 0.33}, "C3": {"Vzz_1e21_V_per_m2": -0.73, "asymmetry": 0.6}, "C4": {"Vzz_1e21_V_per_m2": 3.81, "asymmetry": 0.92}, "C5": {"Vzz_1e21_V_per_m2": 0.65, "asymmetry": 0.99}, "C6": {"Vzz_1e21_V_per_m2": -0.63, "asymmetry": 0.85}, "C7": {"Vzz_1e21_V_per_m2": 0.73, "asymmetry": 0.89}, "C8": {"Vzz_1e21_V_per_m2": 0.45, "asymmetry": 0.67}, "C9": {"Vzz_1e21_V_per_m2": 4.9, "asymmetry": 0.18}, "C10": {"Vzz_1e21_V_per_m2": 3.22, "asymmetry": 0.1}, "H1": {"Vzz_1e21_V_per_m2": 2.83, "asymmetry": 0.05, "isotope": "2H", "quadrupole_coupling_size_MHz": 0.196, "highest_NQR_line_MHz": 0.149}, "H2": {"Vzz_1e21_V_per_m2": 2.8, "asymmetry": 0.04, "isotope": "2H", "quadrupole_coupling_size_MHz": 0.193, "highest_NQR_line_MHz": 0.147}, "H3": {"Vzz_1e21_V_per_m2": 2.73, "asymmetry": 0.01, "isotope": "2H", "quadrupole_coupling_size_MHz": 0.189, "highest_NQR_line_MHz": 0.142}, "H4": {"Vzz_1e21_V_per_m2": 2.83, "asymmetry": 0.0, "isotope": "2H", "quadrupole_coupling_size_MHz": 0.195, "highest_NQR_line_MHz": 0.147}, "H5": {"Vzz_1e21_V_per_m2": 2.56, "asymmetry": 0.06, "isotope": "2H", "quadrupole_coupling_size_MHz": 0.177, "highest_NQR_line_MHz": 0.135}, "H6": {"Vzz_1e21_V_per_m2": 2.76, "asymmetry": 0.03, "isotope": "2H", "quadrupole_coupling_size_MHz": 0.191, "highest_NQR_line_MHz": 0.144}, "H7": {"Vzz_1e21_V_per_m2": 2.84, "asymmetry": 0.01, "isotope": "2H", "quadrupole_coupling_size_MHz": 0.196, "highest_NQR_line_MHz": 0.148}, "H8": {"Vzz_1e21_V_per_m2": 2.72, "asymmetry": 0.0, "isotope": "2H", "quadrupole_coupling_size_MHz": 0.188, "highest_NQR_line_MHz": 0.141}, "H9": {"Vzz_1e21_V_per_m2": 3.38, "asymmetry": 0.14, "isotope": "2H", "quadrupole_coupling_size_MHz": 0.233, "highest_NQR_line_MHz": 0.184}, "H10": {"Vzz_1e21_V_per_m2": 2.83, "asymmetry": 0.03, "isotope": "2H", "quadrupole_coupling_size_MHz": 0.196, "highest_NQR_line_MHz": 0.148}, "H11": {"Vzz_1e21_V_per_m2": 2.75, "asymmetry": 0.02, "isotope": "2H", "quadrupole_coupling_size_MHz": 0.19, "highest_NQR_line_MHz": 0.143}, "H12": {"Vzz_1e21_V_per_m2": 2.77, "asymmetry": 0.03, "isotope": "2H", "quadrupole_coupling_size_MHz": 0.191, "highest_NQR_line_MHz": 0.145}, "H13": {"Vzz_1e21_V_per_m2": 3.38, "asymmetry": 0.17, "isotope": "2H", "quadrupole_coupling_size_MHz": 0.234, "highest_NQR_line_MHz": 0.185}, "H14": {"Vzz_1e21_V_per_m2": 2.74, "asymmetry": 0.01, "isotope": "2H", "quadrupole_coupling_size_MHz": 0.189, "highest_NQR_line_MHz": 0.142}, "H15": {"Vzz_1e21_V_per_m2": 2.8, "asymmetry": 0.02, "isotope": "2H", "quadrupole_coupling_size_MHz": 0.194, "highest_NQR_line_MHz": 0.146}, "H16": {"Vzz_1e21_V_per_m2": 2.71, "asymmetry": 0.06, "isotope": "2H", "quadrupole_coupling_size_MHz": 0.187, "highest_NQR_line_MHz": 0.144}, "O1": {"Vzz_1e21_V_per_m2": 14.7, "asymmetry": 0.3, "Vzz_axis": "at 32° to its shortest bond (to C)", "isotope": "17O", "quadrupole_coupling_size_MHz": 9.1, "highest_NQR_line_MHz": 2.68}, "O2": {"Vzz_1e21_V_per_m2": -15.9, "asymmetry": 0.92, "Vzz_axis": "at 90° to the line to its nearest atom, an H", "isotope": "17O", "quadrupole_coupling_size_MHz": 9.85, "highest_NQR_line_MHz": 2.64}, "O3": {"Vzz_1e21_V_per_m2": -14.4, "asymmetry": 0.13, "Vzz_axis": "at 87° to its shortest bond (to C)", "isotope": "17O", "quadrupole_coupling_size_MHz": 8.91, "highest_NQR_line_MHz": 2.66}, "O4": {"Vzz_1e21_V_per_m2": -16.1, "asymmetry": 0.94, "Vzz_axis": "at 89° to the line to its nearest atom, an H", "isotope": "17O", "quadrupole_coupling_size_MHz": 9.95, "highest_NQR_line_MHz": 2.66}}}, "structure": {"cell": {"a": 5.599, "b": 14.617, "c": 6.289, "beta": 112.43}, "sites": [["C", "2a", 0.0034, 0, 0.5063], ["C", "2a", 0.0928, 0.2295, 0.2053], ["C", "2a", 0.1095, 0.3227, 0.0987], ["C", "2a", 0.1674, 0.9532, 0.3999], ["C", "2a", 0.1891, 0.8257, 0.0243], ["C", "2a", 0.2077, 0.7293, 0.9251], ["C", "2a", 0.2616, 0.7105, 0.3211], ["C", "2a", 0.2867, 0.5657, 0.0977], ["C", "2a", 0.2893, 0.8123, 0.2858], ["C", "2a", 0.3388, 0.6675, 0.1355], ["H", "2a", -0.0016, 0.0732, 0.474], ["H", "2a", 0.09, 0.9896, 0.6924], ["H", "2a", 0.0606, 0.6948, 0.2908], ["H", "2a", 0.0821, 0.5497, 0.044], ["H", "2a", 0.1468, 0.2318, 0.3917], ["H", "2a", 0.1913, 0.4715, 0.5567], ["H", "2a", 0.1955, 0.3775, 0.2219], ["H", "2a", 0.2105, 0.3189, 0.9806], ["H", "2a", 0.2591, 0.1059, 0.2399], ["H", "2a", 0.2849, 0.8822, 0.976], ["H", "2a", 0.3106, 0.7254, 0.809], ["H", "2a", 0.3547, 0.5411, -0.0339], ["H", "2a", 0.3368, 0.1707, 0.9168], ["H", "2a", 0.3847, 0.6868, 0.4925], ["H", "2a", 0.3935, 0.5297, 0.2578], ["H", "2a", 0.49, 0.8344, 0.3664], ["O", "2a", 0.141, 0.8629, 0.3938], ["O", "2a", 0.243, 0.1622, 0.151], ["O", "2a", 0.3149, 0.9924, 0.3284], ["O", "2a", 0.3875, 0.1827, 0.7866]], "relaxed_in": "r²SCAN+rVV10", "starting_structure": "a measured one from the Crystallography Open Database"}, "ground_state": {"method": "r²SCAN+rVV10", "program": "dft", "energy_above_hull_meV_per_atom": 163, "magnetic_order": "none"}, "notes_on_the_results": {"notes": ["By Löwdin's projections, O1's p orbital along the axis of Vzz holds 1.28 electrons, and the two across it 1.70 each on average; O2's p orbital along the axis of Vzz holds 1.91 electrons, and the two across it 1.50 each on average; O4's p orbital along the axis of Vzz holds 1.92 electrons, and the two across it 1.50 each on average. These counts move charge from anions to cations, so they compare only between sites with like neighbours, and to about 0.03 electron. In our tests such counts followed large changes of a gradient, but not always those of about 10%.", "Where the asymmetry is near 1, Vzz's sign and axis say little.", "The remaining notes are on the crystal's structure and ground state.", "Its volume ends 7% smaller than in the measured structure from which it began. The calculation leaves out thermal and zero-point expansion."]}, "run_times": {"this_property": ["r²SCAN+rVV10 single point with electric field gradients (60 atoms, 96 k-points): 42 s on 16 vCPUs (Intel Xeon).", "r²SCAN+rVV10 single point (60 atoms, 96 k-points): 52 s on 16 vCPUs (Intel Xeon).", "Together these used 25 vCPU-minutes."]}}